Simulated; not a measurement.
{"formula": "Mn4AlSnC2", "space_group": "P-6m2", "property": "Mössbauer parameters", "of": {"nucleus": "119Sn"}, "method": {"name": "r²SCAN", "program": "dft", "known_error": "In our tests its isomer shifts missed 27 measured ones by 0.12 mm/s on average, and its splittings were typically a quarter off, and too large for tin(II)."}, "notes": ["The parameters are for atoms at rest. Velocities are for the γ ray of 23.87 keV. The splitting has the sign of eQVzz, for the excited level's tabulated quadrupole moment Q of −132 mb (Stone, IAEA, INDC(NDS)-0833, 2021).", "The hyperfine field rests on the calculated magnetic order, leaves out its orbital and dipolar parts, and isn't given as a value. At Sb in Pd₂MnSb it was 15% too large (Phys. Rev. C 13, OSTI 7362589).", "The isomer shift is against CaSnO₃ or SnO₂, from the density at the nucleus by a straight line that is fitted to the measured shifts of 27 sites. How well it ranks similar crystals hasn't been tested.", "Spin–orbit coupling is left out, which can move the gradients at and beside Sn. In our tests it moved some heavy elements' by next to nothing, and Bi's in Bi₂Se₃ by over half.", "The gradients are those of the magnetic state, whose order, uneven filling of the orbitals or slight distortion can give a site a gradient or an asymmetry that the structure's symmetry forbids.", "The remaining notes are on the crystal's structure and ground state.", "r²SCAN puts grey tin, the reference for Sn, about 0.1 eV per atom too far below white tin, the metal (against the real difference in Mehl et al., arXiv:2010.07168). So a metal's formation energy can be about 0.1 eV too high for each Sn atom, as our fit to measured intermetallics also finds, with a wide scatter. That changes its energy above the hull only where elemental Sn is a competing phase.", "r²SCAN can give a metal moments that are too large, or that the real one lacks, and can choose the wrong order."], "structure": {"cell": {"a": 2.978, "c": 12.902}, "sites": [["Mn", "2g", 0, 0, 0.32], ["Mn", "2h", "1/3", "2/3", 0.1614], ["Al", "1a", 0, 0, 0], ["Sn", "1d", "1/3", "2/3", 0.5], ["C", "2i", "2/3", "1/3", 0.2403]], "relaxed_in": "r²SCAN", "starting_structure": "a calculated one from the Open Quantum Materials Database"}, "values": {"sites": {"Sn": {"isomer_shift_mm_per_s": 2.12, "quadrupole_splitting_mm_per_s": 1.23, "Vzz_1e21_V_per_m2": -14.9, "asymmetry": 0, "Vzz_axis": "along c", "contact_hyperfine_field_T": null}}}, "ground_state": {"method": "r²SCAN", "program": "dft", "energy_above_hull_meV_per_atom": 105, "magnetic_order": "antiferromagnetic"}, "notes_on_the_results": {"notes": ["At Sn the calculation gives a contact hyperfine field of size 73.6 T.", "By Löwdin's projections, Sn's valence shell holds 1.47 s and 2.91 p electrons, of which the p orbital along the axis of Vzz holds 1.20 electrons, and the two across it 0.85 each on average. These counts move charge from anions to cations, so they compare only between sites with like neighbours, and to about 0.03 electron. In our tests such counts followed large changes of a gradient, but not always those of about 10%. In a few test crystals an s electron was worth about +3.6 mm/s of shift, and a p electron −0.4."]}, "run_times": {"this_property": ["r²SCAN single point with electric field gradients, 2 runs (16 atoms, spin-polarised): 25 s (578 k-points) and 37 s (1,323 k-points) on 16 vCPUs (Intel Xeon).", "r²SCAN single point (16 atoms, 578 k-points, spin-polarised): 35 s on 16 vCPUs (Intel Xeon).", "Together these used 26 vCPU-minutes."]}}